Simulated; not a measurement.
{"fragment": "Si2Cl6", "formula": "Si2Cl6", "covered_by": "CH2CHCH2*, 3 in the cell, or 2.6 a nm²", "face": "CoSi(100)", "about": "Part of a network of reactions for the thermal atomic layer deposition of CoSi on itself. The slab was cut from the crystal at rev-vdW-DF2's lattice (a = 4.419 Å), and is 7.5 Å thick, with its lowest 50% of atoms held and Co and Si outermost. In rev-vdW-DF2 it had the lowest surface energy, by only 1 to 3%, of 29 endings of 6 low-index faces that aren't polar, each in its smallest cell, at chemical potentials midway between those of the film's equilibria with its two neighbouring solids. In rev-vdW-DF2's tests of this slab with Cl, CO and an adatom, a finer k-mesh than the energies' moved an energy of adsorption by up to 0.008 eV (0.5%), a wider cell (where the site was the same) by 0.005 eV (0.3%), and more held layers by 0.01 eV (0.7%), where the percentages are of those energies' mean size. The clean slab has no moment in rev-vdW-DF2, but r²SCAN+rVV10 has a magnetic state that is 20 meV an atom lower, which isn't used.", "method": "Plane-wave PAW DFT in our DFT code. rev-vdW-DF2 made the structures and vibrations, from starts that learned potentials proposed, and r²SCAN+rVV10, optB88-vdW and RPBE are single points on those structures. optB88-vdW is close kin to rev-vdW-DF2, so their agreement shows little. RPBE has no dispersion, so it binds large fragments too weakly, to the slab and to each other. A star marks what is adsorbed. Energies are electronic, with no zero-point energy unless they say so. PET-MAD ran with D3 dispersion. The slab is Co48Si48, with its lowest 48 atoms held, in a cell of 1.17 nm² by 27.5 Å, with a dipole correction. Its k-mesh is 2×2 shifted for structures and 3×3 for energies, which are extrapolated from a Gaussian smearing of 0.2 eV. Each energy had a search for lower electronic states. rev-vdW-DF2's also tested for a magnet, and the other methods have spin only where it found one. In a bond or a structure the slab's atoms are marked (s) and the layer's (l), and z is from the slab's highest atom under the layer alone. Atoms count as bonded within 1.22 times the sum of their covalent radii plus 0.1 Å, and hollows of different stacking aren't told apart. Wavenumbers are with the slab held still, so by the reduced mass the stretch of a bond to one of its atoms is too low, by up to about half where that atom is much the lighter. The layer is held still too, so the stretch of a heavy atom's bond to one of its light atoms can be several times too low. The layer's copies are spectators, and whatever the equation names is added to them. Every structure has that same count, which stay whole on the slab but are arranged anew, and its energy is taken against the layer alone, as its own search arranged it, which needn't be the lowest way. What is added can squeeze the spectators into the rest of a small cell, which can cost more than on a wide face at this coverage. Only a metal atom that is added, bare or in a complex, may bond to spectators, and not if one of its ligands is their like. Any other bond to one counts as another species, and so as another step. Whether such a layer would form, or last at a process's temperature, isn't tested here.", "the_layer_alone_in_rev-vdW-DF2": {"copies_by_their_bonds": {"C to 1 Co (×2); C to 1 Si": 3}}, "known_errors": ["Against 9 binding energies of H, O and small molecules on Ru, Rh and Ir, derived from measurements, the mean absolute error was 0.33 eV (29% of the mean size) in rev-vdW-DF2, 0.49 (43%) in r²SCAN+rVV10, 0.33 (29%) in optB88-vdW and 0.29 (25%) in RPBE. In rev-vdW-DF2, all of them were too strong. RPBE's error is mostly that of NH₃ and two alkanes, which it binds too weakly or not at all. In rev-vdW-DF2, 7 differences between them of over 0.2 eV (0.61 on average) were 25% off, and 100% had the right sign. So rev-vdW-DF2 missed our pass mark (0.2 eV and 25%, with differences under 50% off and 85% right in sign). Trends between faces are barely tested. No measured case had a halogen, a precursor or a large ligand, or was on Mo or a compound.", "That check is of clean faces. Among spectators only two values were checked, water's binding among O on Ru and CO's barrier to burning among O on Rh (with 0.44 of a layer, against the measured 0.5), and the mean absolute error was 0.18 eV (20% of the mean size) in rev-vdW-DF2, 0.33 (37%) in r²SCAN+rVV10, 0.18 (21%) in optB88-vdW and 0.27 (30%) in RPBE. These are too few for a pass.", "A lower arrangement may exist. A fragment that is no step's reactant has seldom had such a start.", "Of 161 random states and tops on covered faces, a search twice as long from another seed found one lower by over 0.1 eV for 29 (18%), by 1.12 eV at most, and only a higher one for 25. It found one for 1 of the 2 that had none.", "In 14 random cases with no spin in the narrower cells, VASP's r²SCAN+rVV10 gave the saddles' heights over their two ends within 0.008 eV of this program's on average (1.0% of their mean size), and 0.04 eV at worst."], "search": "The learned potential PET-MAD relaxed 56 starts, and then 48 changes to the lowest. The starts brought the free molecule down onto the layer or into a hole in it, or took its poses from the clean face, so a lower form may lie behind a barrier. Some were set aside, as it broke up (6 starts). Another learned potential relaxed the lowest again. DFT relaxed 5 of the proposed structures.", "reaction": "Si2Cl6(g) → Si2Cl6*", "its_energy_eV": {"covered": {"rev-vdW-DF2": -1.52, "r²SCAN+rVV10": -1.61, "optB88-vdW": -1.62, "RPBE": 0.85, "range": "2.47 eV, 176% of their mean size (0.10 eV without RPBE)", "signs": "differ, but only by RPBE's"}, "clean": {"rev-vdW-DF2": -1.74, "r²SCAN+rVV10": -1.86, "optB88-vdW": -1.77, "RPBE": 0.14}}, "rise_from_the_clean_face_eV": {"rev-vdW-DF2": 0.22, "r²SCAN+rVV10": 0.25, "optB88-vdW": 0.15, "RPBE": 0.71, "range": "0.56 eV, 168% of their mean size (0.10 eV without RPBE)", "signs": "agree"}, "entrance": "PET-MAD pressed the molecule through the layer onto the slab and lifted it off in several ways, and DFT relaxed only the highest point of the lowest one or two, with the height of its centre held and springs that keep its bonds from stretching far, which can raise it. A point whose layer then moved by over 0.8 Å is passed over, so the easiest way in may be lower. It lay 4.3 Å from the slab, and at -0.42 eV against the free molecule in rev-vdW-DF2. So no clear barrier over the gas was seen, but the potential may hide one further in.", "in_rev-vdW-DF2": {"bonded": "Cl to 1 Co (×2); Si to 1 Co", "bonded_on_the_clean_face": "Cl to 1 Co (×3); Si to 1 Co", "bonds_to_the_slab_Å": {"Cl1–Co(s)": [2.28], "Si2–Co(s)": [2.29], "Cl3–Co(s)": [2.33]}, "own_bonds_Å": {"Cl1–Si2": 2.33, "Si2–Cl3": 2.34, "Si2–Cl4": 2.13, "Si2–Si5": 2.38, "Si5–Cl6": 2.06, "Si5–Cl7": 2.09, "Si5–Cl8": 2.07}, "bader_charge_e": -0.7, "bader_charges_e": {"Cl1": -0.62, "Si2": 1.43, "Cl3": -0.59, "Cl4": -0.72, "Si5": 1.97, "Cl6": -0.72, "Cl7": -0.74, "Cl8": -0.72}, "work_function_eV": {"the_layer_alone": 4.16, "with_it": 5.07}, "wavenumbers_cm-1": "35 42 46 67 80 92 102 109 128 145 159 178 179 193 196 227 247 252 307 361 450 508 537 550", "to_the_nearest_spectators_Å": ["Cl3–H(l) 2.29", "Cl1–H(l) 2.50", "Cl1–H(l) 2.62"], "structure_Å": "Cl1 0.00 0.00 1.96; Si2 1.70 1.58 2.09; Cl3 3.50 3.08 2.15; Cl4 0.47 2.84 3.28; Si5 2.96 0.50 3.80; Cl6 3.34 1.77 5.38; Cl7 4.82 -0.13 3.09; Cl8 2.06 -1.16 4.63; Co(s) -0.49 -0.55 -0.19; Co(s) 2.53 2.41 0.13; H(l) 5.04 4.76 2.30; H(l) 0.49 -2.38 2.54; H(l) -2.54 0.05 2.59"}, "doubts": ["Some of these results are doubtful; see the notes after them."], "notes_on_the_results": {"doubts": ["On PET-MAD 6 of 56 starts of Si2Cl6* broke up, so it may split where it reaches the slab, as most of those starts put it in a ready hole in the layer. Its state is only the lowest that stayed whole.", "In rev-vdW-DF2 2 of 5 starts of Si2Cl6* on the clean face didn't stay as they were. The lowest of those became SiCl2SiCl3* + Cl*, 0.03 eV above the given state, which may be short-lived."]}, "run_times": ["a search for a fragment's layers with the learned potential PET-MAD (176 atoms): 5,891 s on 16 vCPUs (AMD EPYC).", "anneals by molecular dynamics, and relaxations with a learned potential, and not DFT (120 atoms): 142 s on one shared H100.", "relaxations with a learned potential, and not DFT, 2 runs (120 to 128 atoms): 1 to 2 s each on one shared H100.", "rev-vdW-DF2 relaxation of a slab in our DFT code, 10 runs (120 to 128 atoms): 118 to 377 s each on 16 vCPUs (AMD EPYC, Intel Xeon).", "rev-vdW-DF2 single point on a slab in our DFT code, with a search for lower electronic states, 6 runs (120 to 128 atoms): 45 to 2,470 s each on 16 vCPUs (AMD EPYC, Intel Xeon).", "a search for a fragment's poses with the learned potential PET-MAD (104 atoms): 1,308 s on 16 vCPUs (AMD EPYC).", "a search for a fragment's poses among spectators with the learned potential PET-MAD (128 atoms): 1,880 s on 16 vCPUs (Intel Xeon).", "r²SCAN+rVV10 single point on a slab in our DFT code, with a search for lower electronic states, 4 runs (120 to 128 atoms): 185 to 301 s each on 16 vCPUs (AMD EPYC, Intel Xeon).", "optB88-vdW single point on a slab in our DFT code, with a search for lower electronic states, 4 runs (120 to 128 atoms): 77 to 169 s each on 16 vCPUs (AMD EPYC, Intel Xeon).", "RPBE single point on a slab in our DFT code, with a search for lower electronic states, 4 runs (120 to 128 atoms): 54 to 150 s each on 16 vCPUs (AMD EPYC, Intel Xeon).", "rev-vdW-DF2 force constants of an adsorbate by finite differences in our DFT code, 2 runs (128 atoms): 969 to 1,709 s each on 16 vCPUs (Intel Xeon).", "rev-vdW-DF2 relaxation with a molecule's height held in our DFT code, with the learned potential PET-MAD choosing the steps, 2 runs (128 atoms): 218 to 306 s each on 16 vCPUs (Intel Xeon)."]}